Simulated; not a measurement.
{"formula": "CaNi2P2", "space_group": "P4/nmm", "property": "optical response and colour of a metal", "method": {"name": "r²SCAN", "program": "dft", "known_error": "In our tests on 21 metals, its reflectance near 633 nm missed the measured one by 4 percentage points in the median, but by 19 to 28 in copper, TiN and AuAl₂, and in an earlier test by 38 in VN."}, "notes": ["The spectrum is that of independent particles, without local fields or spin–orbit coupling. The free electrons' damping isn't calculated, but taken as 0.1 eV. The transitions between bands are smeared by 0.1 eV, and their lifetimes, which would smooth peaks and dips, are left out.", "A reflectance is a flat surface's at normal incidence, and the colour is that of its mirror reflection in daylight. They and ε are means over polarisations. The film is free-standing and has that mean ε, and the sunlight is AM1.5G. The sphere is far smaller than the wavelength, and a value for a range is a mean over photon energy.", "The lowest plasmon is taken as the first energy at which ε₁ rises through zero with an ε₂ under 2, or under 5 if that zero is sharp. The strongest peak of energy loss can lie far higher. Over 8 eV ε₁ often grazes zero, so the plasmon can be many eV wide, and another zero could have counted. Its energy hasn't been tested against measurement."], "caution": "The crystal's structure or ground state is in some doubt; see the notes after the results.", "structure": {"origin_choice": 2, "cell": {"a": 3.945, "c": 9.204}, "sites": [["Ca", "2c", 0.25, 0.25, 0.2521], ["Ni", "2a", 0.75, 0.25, 0], ["Ni", "2c", 0.25, 0.25, 0.618], ["P", "2b", 0.75, 0.25, 0.5], ["P", "2c", 0.25, 0.25, 0.8686]], "relaxed_in": "r²SCAN", "starting_structure": "a calculated one from the Alexandria database"}, "values": {"unscreened_plasma_energy_of_free_electrons_eV": 4.22, "least_unscreened_plasma_energy_over_polarisations_eV": 3.22, "polarisation_of_plasmon_and_onset": "across c", "lowest_plasmon_eV": 18.21, "interband_onset_eV": null, "reflectance_percent": {"450 nm": 34, "550 nm": 47, "633 nm": 56, "650 nm": 57}, "permittivity_at_633_nm": {"ε1": -4.7, "ε2": 11}, "interband_ε2": {"0.5 eV": 52, "0.75 eV": 38, "1 eV": 32, "1.25 eV": 20, "1.5 eV": 17, "2 eV": 10, "3 eV": 7.4, "5 eV": 8.4}, "plasmonic_quality_−ε1/ε2_at_633_nm": 0.43, "colour_CIELAB": {"L*": 74, "a*": 4, "b*": 15, "C*": 16}, "sunlight_absorbed_by_an_opaque_piece_percent": 42, "daylight_through_a_10_nm_film_percent": 44, "width_of_hyperbolic_range_eV": 0.0, "absorption_of_a_small_sphere_in_water_um2_per_um3": {"400 to 700 nm": 26, "700 to 1350 nm": 6.7}, "mean_interband_ε2_from_800_to_2500_nm": 30}, "ground_state": {"method": "r²SCAN", "program": "dft", "energy_above_hull_meV_per_atom": 53, "magnetic_order": "none"}, "notes_on_the_results": {"notes": ["The free electrons' plasma energy is 4.22 eV (4.6 across c and 3.2 along c). The plasmon is given for light polarised across c, where the crystal conducts best. That polarisation's ε₁ first rises through zero at 2.65 eV, but with an ε₂ of 8.5 that is too damped to count as a plasmon. The lowest zero that is sharp, or has little loss, is the plasmon at 18.21 eV.", "Up to 8 eV, the mean ε₂ of the transitions between bands has local peaks of 8.8 at 5.2 eV and 7.9 at 7.5 eV. For light polarised across c, the ε₂ of the transitions between bands is already over 1 at 0.3 eV, the lowest energy that is looked at, so no onset is given. A clear window, in which it stays under 1 just above the plasmon, is looked for only where the plasmon lies under 5 eV.", "At 633 nm, depending on the polarisation, it reflects 54% across c and 60% along c, a contrast of 6 points.", "Between 0.5 and 5 eV, a small sphere of it in water absorbs with its most prominent peak at 2.30 eV, where its cross-section for each volume is 31 μm² per μm³ and ε is −1.8 + 5.2i. By 5 eV that cross-section has risen further, to 43. The sphere's plasmon needs ε₁ near −3.5 and a small ε₂.", "From 6.13 eV to 6.60 eV, ε₁ is negative for one polarisation and positive for another, and that is the widest of several such stretches. But to count as hyperbolic it has to be larger in size than ε₂ in both, and no such range is 0.05 eV wide. Within that stretch it comes nearest at 6.40 eV, where ε is −0.50 + 6.3i across c and 1.0 + 4.5i along c.", "The remaining notes are on the crystal's structure and ground state.", "The crystal lies 53 meV per atom above another structure of this formula, one from the Materials Project in space group I4/mmm."]}, "run_times": {"this_property": ["r²SCAN single point with independent-particle optics (10 atoms, 432 k-points, 133 bands, k·p interpolation between the k-points): 72 s on 4 vCPUs (AMD EPYC)."]}}